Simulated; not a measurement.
{"formula": "Pt2VSe3", "space_group": "P2_1/m", "property": "one free layer's structure and bands, and the energy to peel it off the crystal", "method": {"name": "r²SCAN+rVV10", "program": "dft", "known_error": "Layers with moments or a Hubbard U are all but untested against measurement, and in our tests of r²SCAN+rVV10 on others its exfoliation energies lay within the wide scatter of measurements for three crystals and 35% under the one measurement for a fourth, and of gapless layers only graphene has been compared, whose work function it put 0.3 eV too low."}, "notes": ["The layer's values leave out spin–orbit coupling.", "The free layer keeps the order of spins that it has within the crystal, and no other was tried.", "r²SCAN can give a metal moments that the real one lacks, so the layer's may be false, and so may the bands that it has with them.", "The shortest contact between the crystal's layers is Se–Se.", "The layer was relaxed with about 14 Å of vacuum between its images, keeping its symmetry, and wasn't tested for distortions or unstable vibrations. Its cell is converged to about 0.3% by its stress, with any steps made between relaxations in fixed cells.", "The space group and the ground state are the bulk crystal's, as are the sizes of the errors in the later notes, though their warnings about the method hold for the layer too.", "The remaining notes are on the crystal's structure and ground state.", "Without a U, r²SCAN+rVV10 can turn an insulating sulfide or selenide with moments into a metal, as r²SCAN did GaV₄S₈ in our tests, though most such metals had no gap in HSE06 either.", "r²SCAN+rVV10 can give a metal moments that are too large, or that the real one lacks, and can choose the wrong order."], "caution": "Some of these results are doubtful; see the notes after them.", "values": {"exfoliation_energy_meV_per_Å2": 22.7, "exfoliation_energy_meV_per_atom": 69, "exfoliation_energy_from_a_better_stacking_meV_per_Å2": 24.5, "layer_band_gap_eV": 0.0, "layer_states_at_fermi_level_per_eV_per_atom": 0.41, "layer_work_function_eV": 5.17, "layer_magnetic_order": "antiferromagnetic", "layer_thickness_between_outermost_nuclei_Å": 4.41, "layer_strain_when_freed_percent": {"least": -0.5, "greatest": 0.1}, "layer_spacing_in_the_crystal_Å": 6.85, "shortest_contact_between_layers_Å": 3.28}, "structure": {"free_layer": {"layer_group_in_its_standard_setting": "p2_1/m11", "cell": {"a": 3.58, "b": 10.165, "gamma": 90.0}, "columns": ["element", "x", "y", "height_Å", "moment_within_its_sphere_μB"], "atoms": [["Pt", 0.75, 0.9711, -0.936, -0.02], ["Pt", 0.25, 0.4261, -0.643, 0.06], ["Pt", 0.75, 0.5739, 0.643, -0.06], ["Pt", 0.25, 0.0289, 0.936, 0.02], ["V", 0.75, 0.2177, -0.383, -0.95], ["V", 0.25, 0.7823, 0.383, 0.95], ["Se", 0.75, 0.3747, -2.206, 0.07], ["Se", 0.25, 0.0848, -2.136, 0.04], ["Se", 0.75, 0.7243, -1.324, -0.07], ["Se", 0.25, 0.2757, 1.324, 0.07], ["Se", 0.75, 0.9152, 2.136, -0.04], ["Se", 0.25, 0.6253, 2.206, -0.07]], "relaxed_in": "r²SCAN+rVV10"}, "bulk_crystal": {"cell": {"a": 7.205, "b": 3.577, "c": 10.526, "beta": 112.66}, "sites": [["Pt", "2e", 0.0767, 0.25, 0.4389], ["Pt", "2e", 0.5032, 0.25, 0.0948], ["V", "2e", 0.2641, 0.25, 0.705], ["Se", "2e", 0.6302, 0.25, 0.8089], ["Se", "2e", 0.674, 0.25, 0.4752], ["Se", "2e", 0.8788, 0.25, 0.1829]], "relaxed_in": "r²SCAN+rVV10", "starting_structure": "a guess, made by putting other elements into a known structure and scaling its cell"}}, "ground_state": {"method": "r²SCAN+rVV10", "program": "dft", "energy_above_hull_meV_per_atom": 258, "magnetic_order": "antiferromagnetic"}, "notes_on_the_results": {"notes": ["By an estimate from runs of rigid layers, the crystal would gain 1.8 meV/Å² by sliding its layers to another stacking.", "Another pattern of opposed spins may be lower in the crystal.", "The remaining notes are on the crystal's structure and ground state.", "The crystal's relaxation moved far from the starting structure."]}, "run_times": {"this_property": ["r²SCAN+rVV10 single point, 11 runs (spin-polarised): from 25 s (12 atoms, 96 k-points, cell with vacuum) to 9.2 min (24 atoms, 480 k-points) on 16 vCPUs, summing to 38 min.", "r²SCAN+rVV10 relaxation in a fixed cell, 4 runs (12 atoms, 96 k-points, spin-polarised, cell with vacuum): from 52 s (6 steps) to 2.0 min (7 steps) on 16 vCPUs, summing to 5.6 min.", "r²SCAN+rVV10 single point with band energies (12 atoms, 96 k-points, bands at 132 k-points, spin-polarised, cell with vacuum): 80 s on 16 vCPUs (AMD EPYC).", "Together these used 12 vCPU-hours."]}}